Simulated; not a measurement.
{"formula": "Rb3Pd2Br7", "space_group": "I4/mmm", "property": "refractive index and optical absorption", "method": {"name": "r²SCAN+rVV10 by independent particles, moved to HSE06's gap, without excitons, local fields, phonons or spin–orbit coupling", "program": "dft", "known_error": "We have no test on magnets, and in our tests on 54 other crystals with direct gaps over 1.2 eV, it missed the refractive index measured below the gap by 3% on average."}, "notes": ["The onsets share the error of HSE06's gap. In our one test on a magnet of a 4d or 5d metal HSE06's gap was about 2 eV wider than the measured one, and in 44 magnetic insulators of 3d metals it missed by 0.7 eV on average.", "The remaining notes are on the crystal's structure and ground state.", "Without a U, the gap in r²SCAN+rVV10 of a compound with moments on an open d shell can be several times too narrow.", "r²SCAN+rVV10 can choose the wrong magnetic order, or give one to a crystal that really has none."], "caution": "Some of these results are doubtful; see the notes after them.", "structure": {"cell": {"a": 5.208, "c": 26.955}, "sites": [["Rb", "2a", 0, 0, 0], ["Rb", "4e", 0, 0, 0.1804], ["Pd", "4e", 0, 0, 0.4035], ["Br", "2b", 0, 0, 0.5], ["Br", "4e", 0, 0, 0.3063], ["Br", "8g", 0, 0.5, 0.0941]], "relaxed_in": "r²SCAN+rVV10", "starting_structure": "a calculated one from the Alexandria database"}, "values": {"refractive_index_at_long_wavelengths": 3.19, "electronic_permittivity": 10.2, "refractive_index_at_589_nm": 2.5, "refractive_index_at_589_nm_by_polarisation": {"across c": 2.74, "along c": 2.25}, "birefringence_at_long_wavelengths": 0.963, "birefringence_at_589_nm": 0.492, "abbe_number": null, "onset_of_direct_absorption_at_1_per_μm_eV": 1.58, "onset_above_band_gap_eV": 0.45, "onset_of_direct_absorption_at_10_per_μm_eV": 1.58, "direct_absorption_at_589_nm_per_μm": 70, "efficiency_of_an_ideal_solar_cell_0.5_μm_thick_by_direct_absorption_percent": 19.9}, "ground_state": {"method": "r²SCAN+rVV10", "program": "dft", "energy_above_hull_meV_per_atom": 0, "magnetic_order": "antiferromagnetic"}, "notes_on_the_results": {"notes": ["Every transition is moved up by 0.93 eV, which makes the least direct gap 1.58 eV, as in HSE06. The band gap in HSE06 is 1.14 eV, and without phonons nothing is absorbed between the two.", "The transition across r²SCAN+rVV10's least direct gap is allowed: its Kane energy 2|p|²/m is 2.67 eV, as a mean over polarisations (4.0 across c and 0.01 along c). Several states lie at each end, and the Kane energy is summed over those at one end.", "The polarisations' onsets lie close together: their spread, from where one reaches 1 per μm to where all do, is 0.03 eV.", "Up to 9 eV, the mean ε₂, smoothed by 0.1 eV, has peaks of 34 at 1.7 eV, 1.5 at 4.0 eV, 1.2 at 4.6 eV and 1.2 at 6.0 eV.", "Light of 589 nm lies above the direct gap, so the index there is the real part of a complex one, which we haven't tested and which can change fast with the wavelength. The mean index doesn't rise from 656 nm to 486, where it is 3.04 and 1.21, so it has no Abbe number.", "Sunlight (AM1.5G) offers 43.0 mA/cm² above the band gap of 1.14 eV, of which a film 500 nm thick on a mirror, with no reflection at its front, absorbs 26.0 by direct transitions. With only the radiative loss of a perfect absorber with that gap, a film's efficiency would be 19.9%. With so indirect a gap a real film also absorbs with a phonon's help, as silicon does, and could be far more efficient. That is as uncertain as the absorption near the edge.", "The shift exceeds the gap that it corrects, so the strength of the absorption near the edge is uncertain. Where that absorption is strong, the index is uncertain too, even at long wavelengths. In a magnet one shift for all transitions is crude, and those within an ion's own shell, which colour many such crystals, are missing."]}, "run_times": {"this_property": ["HSE06 single point with band energies (24 atoms, 15 k-points, bands at 9 k-points, spin-polarised): 75 s on 32 vCPUs (Intel Xeon).", "r²SCAN+rVV10 single point with independent-particle optics (24 atoms, 75 k-points, 260 bands, k·p interpolation between the k-points, spin-polarised): 4.4 min on 16 vCPUs (Intel Xeon).", "r²SCAN+rVV10 single point with independent-particle optics (24 atoms, 75 k-points, 1 k-point for the optics, 58 empty bands, spin-polarised): 79 s on 16 vCPUs (Intel Xeon).", "Together these used 2.2 vCPU-hours."]}}